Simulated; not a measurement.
{"formula": "SrCaAs2O7", "space_group": "P-1", "property": "electronic permittivity and Born charges", "method": {"name": "HSE06 perturbation theory, with the ions held, on the structure from r²SCAN", "program": "dft", "known_error": "In our tests of HSE06 on 19 crystals without moments, the electronic permittivity was typically 2% from the measured one, and at worst 35% too low."}, "notes": ["The indices and the reflectance, at normal incidence, hold well below the gap and above the vibrations, and the polarisability is by Clausius and Mossotti's relation. A single permittivity is a mean over directions, and the single index and the reflectance follow from the mean electronic permittivity. The principal indices are listed lowest first, and the birefringence is their spread.", "Tensors have x along a and y in the plane of a and b, and a Born tensor is that of the atom at its site's listed position, with a row for each direction of the field. An element's sites are numbered in the structure's order.", "The structure's stability wasn't tested in HSE06.", "The remaining notes are on the crystal's structure and ground state.", "The gap in r²SCAN is typically 20 to 30% too narrow, by our tests."], "structure": {"cell": {"a": 5.889, "b": 7.173, "c": 7.551, "alpha": 101.58, "beta": 90.12, "gamma": 98.6}, "sites": [["Sr", "2i", 0.1839, 0.2727, 0.4383], ["Ca", "2i", 0.186, 0.1734, 0.9], ["As", "2i", 0.2939, 0.6725, 0.8793], ["As", "2i", 0.3156, 0.7773, 0.3204], ["O", "2i", 0.0965, 0.82, 0.8732], ["O", "2i", 0.1081, 0.9141, 0.3217], ["O", "2i", 0.212, 0.4489, 0.7672], ["O", "2i", 0.2567, 0.6302, 0.4643], ["O", "2i", 0.292, 0.6241, 0.1018], ["O", "2i", 0.4147, 0.1096, 0.6584], ["O", "2i", 0.4385, 0.2263, 0.1494]], "relaxed_in": "r²SCAN", "starting_structure": "a guess, made by putting other elements into another crystal's structure, and relaxing or resizing it with learned potentials"}, "values": {"electronic_permittivity": 2.89, "refractive_index": 1.7, "principal_refractive_indices": [1.681, 1.702, 1.715], "birefringence": 0.034, "reflectance_below_the_gap": 0.067, "electronic_polarisability_Å3_per_formula_unit": 14.2, "electronic_permittivity_tensor": [[2.9, -0.01, 0], [-0.01, 2.83, 0], [0, 0, 2.94]], "born_charges_e": [{"site": "Sr", "mean": 2.65, "tensor": [[2.47, -0.13, -0.06], [0, 2.68, 0.2], [-0.07, -0.02, 2.78]]}, {"site": "Ca", "mean": 2.44, "tensor": [[2.68, 0, 0], [0.04, 2.44, -0.16], [0, -0.01, 2.21]]}, {"site": "As1", "mean": 3.42, "tensor": [[3.28, -0.08, -0.02], [-0.13, 3.19, 0.08], [0.05, -0.29, 3.79]]}, {"site": "As2", "mean": 3.44, "tensor": [[3.47, 0.07, 0.03], [-0.07, 3.05, -0.09], [-0.02, 0.34, 3.82]]}, {"site": "O1", "mean": -1.75, "tensor": [[-2.01, 0.45, 0.08], [0.42, -1.81, -0.01], [-0.05, 0.1, -1.43]]}, {"site": "O2", "mean": -1.78, "tensor": [[-2.06, 0.3, -0.16], [0.33, -1.84, -0.07], [-0.06, -0.16, -1.45]]}, {"site": "O3", "mean": -1.66, "tensor": [[-1.19, -0.05, -0.06], [-0.08, -2.03, -0.32], [-0.08, -0.43, -1.77]]}, {"site": "O4", "mean": -1.65, "tensor": [[-1.41, -0.05, 0.07], [-0.09, -1.9, 0.39], [0.11, 0.52, -1.65]]}, {"site": "O5", "mean": -1.83, "tensor": [[-1.14, 0.03, 0.01], [0.03, -1.14, -0.05], [-0.01, -0.07, -3.22]]}, {"site": "O6", "mean": -1.64, "tensor": [[-2.04, -0.21, 0.09], [-0.17, -1.35, 0], [-0.03, -0.09, -1.55]]}, {"site": "O7", "mean": -1.63, "tensor": [[-2.05, -0.33, 0], [-0.29, -1.3, 0.04], [0.16, 0.11, -1.54]]}]}, "ground_state": {"method": "r²SCAN", "program": "dft", "energy_above_hull_meV_per_atom": 0, "magnetic_order": "none"}, "run_times": {"this_property": ["HSE06 single point (22 atoms, 8 k-points): 10 s on 16 vCPUs (AMD EPYC).", "HSE06 DFPT permittivity and Born charges with their ground state (22 atoms, 8 k-points, further k-points of its own for the field's response): 1.8 min on 16 vCPUs (Intel Xeon).", "Together these used 32 vCPU-minutes."]}}